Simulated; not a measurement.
{"formula": "InGa2MoO6", "space_group": "C2/c", "property": "magnetic ground state among collinear orders", "method": {"name": "r²SCAN+U (U = 2.7 eV on Mo)", "program": "dft", "known_error": "On oxides and halides with a U in our tests, it told rightly whether a magnet has a net moment or is an antiferromagnet in 158 of 184, missed measured ordered moments by 0.3 μB on average, and gave an order to 10 of 11 that really have none. Its competing phases and elements may have used one too. Put on one zero, their energies agreed within 0.13 meV per atom in nine of ten, but about one magnetic run in fifty ended in another state."}, "notes": ["The moments are spins alone, and a site's is that within a sphere whose radius is about 0.4 of its atom's shortest bond. That holds only a third to three quarters of a 4d or 5d ion's spin.", "The gap in r²SCAN+U may be too narrow, but a U on Mo or W can also open a gap in a crystal that is really a metal."], "caution": "Some of these results are doubtful; see the notes after them.", "structure": {"cell": {"a": 9.703, "b": 9.253, "c": 5.492, "beta": 99.87}, "sites": [["In", "4e", 0, 0.0945, 0.25], ["Ga", "8f", 0.1888, 0.4103, 0.3001], ["Mo", "4e", 0, 0.7248, 0.25], ["O", "8f", 0.1147, 0.093, 0.6302], ["O", "8f", 0.1163, 0.258, 0.1121], ["O", "8f", 0.1373, 0.4258, 0.6109]], "relaxed_in": "r²SCAN+U (U = 2.7 eV on Mo)", "starting_structure": "a calculated one from the Alexandria database"}, "values": {"magnetic_order": "antiferromagnetic", "kind_of_order_is_decided_in_this_method": true, "net_moment_μB_per_formula_unit": 0.0, "site_moments_μB": {"Mo": [1.78, -1.78]}, "list_of_orders": [{"order": "the ground state's order (spins opposed in all of the Mo–Mo pairs at 4.98 Å, all at 5.17 Å and none at 6.70 Å)", "energy_meV_per_magnetic_atom": -3.9}, {"order": "spins opposed in half of the Mo–Mo pairs at 4.98 Å, all at 5.17 Å and half at 6.70 Å", "energy_meV_per_magnetic_atom": -3.5}, {"order": "spins opposed in half of the Mo–Mo pairs at 4.98 Å, half at 5.17 Å and none at 6.70 Å", "energy_meV_per_magnetic_atom": -3.5}, {"order": "spins opposed in half of the Mo–Mo pairs at 4.98 Å, half at 5.17 Å and all at 6.70 Å", "energy_meV_per_magnetic_atom": -3.2}, {"order": "parallel spins", "energy_meV_per_magnetic_atom": 0}]}, "ground_state": {"method": "r²SCAN+U", "program": "dft", "energy_above_hull_meV_per_atom": 17}, "notes_on_the_results": {"notes": ["By their coarse meshes of k-points, the list's energies can be several meV off.", "Spins are opposed in all of the Mo–Mo pairs at 4.98 Å and in all at 5.17 Å. The spins form alternating (110) layers, 3.0 to 3.7 Å apart.", "This is the lowest state found from 11 collinear starts. The list's distances and energies, per Mo, are from rougher runs with fewer k-points, on the structure relaxed from parallel spins. With the full k-points, and relaxed only where that promised a gain, this state lies 3.9 meV per Mo below parallel spins. Relaxing this order promised next to no gain, so its structure is the one to which the parallel start relaxed. The list leaves out further states, from −3.2 up."]}}